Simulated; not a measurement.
{"formula": "Ti4C3N", "space_group": "R-3m", "property": "shifts of the vibrations at Γ with pressure", "method": {"name": "harmonic modes at Γ, from force constants by perturbation theory in r²SCAN, in cells with 2% less and more volume, with the shape and atoms relaxed", "program": "The DFT code, with our own scripts for the modes and their slopes", "known_error": "In our only test on a metal, Sb, the slope was nearly twice the measured one, while in 14 insulators without moments, half of 62 measured slopes, all under 10 cm⁻¹ per GPa, were met within 0.4."}, "notes": ["A Grüneisen parameter is −d ln ν/d ln V, and a slope is that times the frequency over the bulk modulus, both at zero pressure and 0 K.", "In our tests, two codes' Grüneisen parameters differed by up to 0.15 for lines above 170 cm⁻¹, and mostly by up to 0.4 for those from 90 to 150, and none under 90 was compared. For a line near 90 cm⁻¹ that pressure softens fast, they were −5.9 and −4.4.", "In our tests on 20 non-magnetic metals in r²SCAN, 1.5 times the k-points along each axis changed the highest line's Grüneisen parameter by 3% or less in 18, and by 10 and 14% in the other two.", "The k-points can move a metal's low modes far: in our tests a denser mesh raised one by half in one metal, and made a large imaginary one real in another."], "caution": "Some of these results are doubtful; see the notes after them.", "values": {"highest_mode_slope_cm-1_per_GPa": 3.1, "highest_mode_gruneisen_parameter": 1.12, "least_gruneisen_parameter_of_modes_from_50_cm-1": 1.12, "modes": [{"frequency_cm-1": 157, "symmetry": "Eg", "allowed_in": "Raman", "gruneisen_parameter": 2.8, "slope_cm-1_per_GPa": 1.6, "kinetic_energy_and_motion": "Ti 93%"}, {"frequency_cm-1": 183, "symmetry": "Eu", "allowed_in": "infrared", "gruneisen_parameter": 2.07, "slope_cm-1_per_GPa": 1.4, "kinetic_energy_and_motion": "Ti 93%"}, {"frequency_cm-1": 250, "symmetry": "Eg", "allowed_in": "Raman", "gruneisen_parameter": 2.15, "slope_cm-1_per_GPa": 2.0, "kinetic_energy_and_motion": "Ti 99%"}, {"frequency_cm-1": 294, "symmetry": "A1g", "allowed_in": "Raman", "gruneisen_parameter": 1.25, "slope_cm-1_per_GPa": 1.4, "kinetic_energy_and_motion": "Ti 94%"}, {"frequency_cm-1": 303, "symmetry": "A2u", "allowed_in": "infrared", "gruneisen_parameter": 1.34, "slope_cm-1_per_GPa": 1.5, "kinetic_energy_and_motion": "Ti 94%"}, {"frequency_cm-1": 426, "symmetry": "Eu", "allowed_in": "infrared", "gruneisen_parameter": 2.59, "slope_cm-1_per_GPa": 4.1, "kinetic_energy_and_motion": "N 87%; stretches Ti–N"}, {"frequency_cm-1": 463, "symmetry": "A1g", "allowed_in": "Raman", "gruneisen_parameter": 1.24, "slope_cm-1_per_GPa": 2.1, "kinetic_energy_and_motion": "Ti 100%"}, {"frequency_cm-1": 519, "symmetry": "A2u", "allowed_in": "infrared", "gruneisen_parameter": 2.03, "slope_cm-1_per_GPa": 3.9, "kinetic_energy_and_motion": "C 43%, N 35%, Ti 22%; stretches Ti–C and Ti–N"}, {"frequency_cm-1": 566, "symmetry": "Eg", "allowed_in": "Raman", "gruneisen_parameter": 1.58, "slope_cm-1_per_GPa": 3.3, "kinetic_energy_and_motion": "C 93%; stretches Ti–C"}, {"frequency_cm-1": 583, "symmetry": "A2u", "allowed_in": "infrared", "gruneisen_parameter": 1.48, "slope_cm-1_per_GPa": 3.2, "kinetic_energy_and_motion": "C 49%, N 46%"}, {"frequency_cm-1": 584, "symmetry": "Eu", "allowed_in": "infrared", "gruneisen_parameter": 1.6, "slope_cm-1_per_GPa": 3.5, "kinetic_energy_and_motion": "C 84%; stretches Ti–C"}, {"frequency_cm-1": 596, "symmetry": "Eu", "allowed_in": "infrared", "gruneisen_parameter": 1.4, "slope_cm-1_per_GPa": 3.1, "kinetic_energy_and_motion": "C 95%; stretches Ti–C"}, {"frequency_cm-1": 649, "symmetry": "A1g", "allowed_in": "Raman", "gruneisen_parameter": 1.31, "slope_cm-1_per_GPa": 3.1, "kinetic_energy_and_motion": "C 94%; stretches Ti–C"}, {"frequency_cm-1": 738, "symmetry": "A2u", "allowed_in": "infrared", "gruneisen_parameter": 1.12, "slope_cm-1_per_GPa": 3.1, "kinetic_energy_and_motion": "C 90%; stretches Ti–C"}], "bulk_modulus_GPa": 271, "percent_change_of_axes_for_1_percent_of_volume": {"a": 0.33, "c": 0.33}}, "structure": {"cell": {"a": 3.044, "c": 29.805}, "sites": [["Ti", "6c", 0, 0, 0.1241], ["Ti", "6c", 0, 0, 0.3746], ["C", "3a", 0, 0, 0], ["C", "6c", 0, 0, 0.2487], ["N", "3b", 0, 0, 0.5]], "relaxed_in": "r²SCAN", "starting_structure": "a calculated one from the Materials Project"}, "ground_state": {"method": "r²SCAN", "program": "dft", "energy_above_hull_meV_per_atom": 6, "magnetic_order": "none"}, "notes_on_the_results": {"notes": ["If it's really a metal, free electrons largely hide the infrared lines.", "A separate calculation of its harmonic spectrum, by frozen waves, found no imaginary mode at its own wavevectors."]}, "run_times": {"this_property": ["r²SCAN relaxation in a fixed cell (8 atoms, 1,024 k-points, 3 steps): 13 s on 16 vCPUs (AMD EPYC).", "r²SCAN relaxation in a fixed cell, 2 runs (8 atoms, 1,024 k-points, 3 steps): 10 to 22 s each on 4 vCPUs.", "r²SCAN relaxation in a fixed cell, 2 runs (8 atoms, 1,024 k-points, 2 steps): 5 to 6 s each on 16 vCPUs (AMD EPYC).", "r²SCAN DFPT Γ-point phonons with their ground state, 3 runs (8 atoms, 1,024 k-points): 6.5 to 11 min each on 16 vCPUs (AMD EPYC), summing to 27 min.", "Together these used 7.3 vCPU-hours."]}}